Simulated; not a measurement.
{"formula": "Pd3Bi", "space_group": "Pmma", "property": "orbital make-up of the electronic states", "method": {"name": "r²SCAN, with Löwdin's projections of the states", "program": "our DFT code", "known_error": "In our tests on 61 crystals, our DFT code and VASP agreed within 0.05 eV on a centre and 1 point on a share nine times in ten, but another choice of orbitals often changes a share by 10 to 60% of itself, and typically moves a centre by 0.1 eV, or by 0.3 for an early metal's d and 0.7 for a metal's p."}, "notes": ["Our DFT code projects the states on free atoms' orbitals, made orthogonal by Löwdin's method, and our own script averages over energy, so counts and shares are approximate.", "A shell's centre is the mean energy of the middle 80% of its filled states, over all its element's atoms, and its marks are the means around their 10% and 90% points. Its count includes its share of the bonds, so a formally empty shell has one too.", "Energies are from the Fermi level, and states are counted down to −12 eV, or −17 for Bi 6s and Bi 6p. A shell may have gaps between its marks, so its centre is a mean and needn't be a level. Weight in a distant band can pull a mark far out, and the centre too.", "Densities of states are of both spins, and are converged to about 5%, except beside narrow peaks and in dips. Those at the Fermi level are averaged over about 0.1 eV, so beside a steep edge they take in its tail.", "The rest of the states lies in shells that aren't named, such as most elements' outer s, or in no orbital, as between the atoms. Most metals' empty p shells aren't projected on, so their neighbours' counts and shares take in part of that weight.", "These states are calculated without spin–orbit coupling, which would split Bi 6p."], "structure": {"cell": {"a": 9.483, "b": 5.802, "c": 5.023}, "sites": [["Pd", "2a", 0, 0, 0], ["Pd", "2f", 0.25, 0.5, 0.356], ["Pd", "4h", 0, 0.2495, 0.5], ["Pd", "4k", 0.25, 0.2497, 0.843], ["Bi", "2b", 0, 0.5, 0], ["Bi", "2e", 0.25, 0, 0.3537]], "relaxed_in": "r²SCAN", "starting_structure": "a calculated one from the Materials Project"}, "values": {"filled_shells": {"Pd 4d": {"electrons_per_atom": 9.4, "centre_eV": -2.62, "lower_mark_eV": -4.5, "upper_mark_eV": -1.0}, "Bi 6s": {"electrons_per_atom": 1.7, "centre_eV": -11.2, "lower_mark_eV": -12.3, "upper_mark_eV": -2.7}, "Bi 6p": {"electrons_per_atom": 3.0, "centre_eV": -4.25, "lower_mark_eV": -5.9, "upper_mark_eV": -1.0}}, "states_at_the_fermi_level_per_eV_per_atom": 0.43, "mean_states_per_eV_per_atom_in_ranges_from_the_fermi_level": {"−1.5 to 0 eV": 1.08, "−0.3 to 0 eV": 0.48, "0 to 0.3 eV": 0.44, "0 to 1.5 eV": 0.37}, "shares_at_the_fermi_level_percent": {"Pd 4d": 54, "Bi 6p": 23, "Bi 6s": 8, "the rest": 15}, "states_at_the_fermi_level_per_eV_per_atom_of_its_element": {"Pd 4d": 0.31, "Bi 6s": 0.14, "Bi 6p": 0.39}}, "ground_state": {"method": "r²SCAN", "program": "our DFT code", "energy_above_hull_meV_per_atom": 0, "magnetic_order": "none"}, "notes_on_the_results": {"notes": ["Within 1.5 eV of the Fermi level the density of states, per eV and atom and averaged over about 0.1 eV, is highest (2.18) at −0.95 eV. It stays above half of that from −1.13 to −0.68 eV. Within 1.5 eV of the Fermi level it is lowest (0.30) at +1.20 eV."]}, "run_times": {"this_property": ["Our DFT code, r²SCAN single point with density of states (16 atoms, 168 k-points, 1,092-point k-mesh for the density of states): 53 s on 16 vCPUs (AMD EPYC)."]}}